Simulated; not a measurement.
{"material": "LuCd2", "structure_type": "space group P6/mmm", "space_group": "P6/mmm (191)", "method": "Plane-wave PAW DFT, on a perfect, fully ordered crystal. r²SCAN, PBEsol and RPBE each relaxed it at 0 K within its space group, and searched its primitive cell for a lower electronic or magnetic state. Each keeps its own lattice. The main method is r²SCAN, whose lattice and moments any further method takes, with no such search. Spin–orbit coupling is left out unless it's named. Each film or square line is a flawless single crystal at 295 K, with the bulk's bands, and with walls that are assumed to scatter every electron diffusely. Grain boundaries, liners, surface states and confinement are left out, so the narrowest widths only show that model's limit. It's solved in the relaxation-time approximation, in which each state takes the transport time of the nearest patch of the Fermi surface in the bulk's full Boltzmann solution for scattering by phonons. A mean is over 192 evenly spread orientations, as for long grains in series.", "lab_check": "This model passed its lab check on elemental metals' films. With diffuse faces the main method differed from 16 measured rises in resistivity of thin single-crystal films, of 6 elemental metals and nearly all from one laboratory, by 39% on average (12 too low), where our limit for passing is 50%, and gave about half of the one magnet's. It differed from 12 less certain values by a factor of 1.5 on average. An earlier study of this model missed a stricter limit on more films. Lines are unchecked. No compound has a firm check.", "conventional_cell_by_method": {"r²SCAN": {"a_A": 4.8725, "c_A": 3.3672}, "PBEsol": {"a_A": 4.8436, "c_A": 3.2925}, "RPBE": {"a_A": 5.0102, "c_A": 3.4183}}, "primitive_cell_in_r²SCAN": {"vectors_A": [[4.8725, 0.0, 0.0], [-2.4362, 4.2197, 0.0], [0.0, 0.0, 3.3672]], "fractional_sites": [["Lu", 0.0, 0.0, 0.0], ["Cd", 0.3333, 0.6667, 0.5], ["Cd", 0.6667, 0.3333, 0.5]]}, "doubts": ["Some of these results are doubtful; see the notes after them."], "largest_difference_from_a_fuller_solution_on_the_Cartesian_axes_at_5_to_20_nm_percent": {"PBEsol": 2.4, "RPBE": 2.3}, "widths_nm": [2, 3, 4, 5, 7, 10, 15, 20, 30, 50], "mean_resistivity_uohm_cm": {"PBEsol": {"bulk": 16.2, "film": [43.0, 34.7, 30.3, 27.6, 24.3, 21.8, 19.9, 18.9, 17.9, 17.2], "line": [73.8, 54.7, 45.0, 39.2, 32.4, 27.4, 23.4, 21.5, 19.6, 18.2]}, "RPBE": {"bulk": 16.8, "film": [43.9, 35.5, 31.0, 28.2, 25.0, 22.5, 20.5, 19.5, 18.5, 17.8], "line": [74.6, 55.4, 45.7, 39.8, 33.1, 28.0, 24.0, 22.1, 20.2, 18.8]}}, "least_and_most_of_the_orientations_tried_in_PBEsol_uohm_cm": {"film": {"5 nm": [17.3, 34.0], "10 nm": [15.1, 25.8], "20 nm": [14.0, 21.6]}, "line": {"5 nm": [21.6, 44.7], "10 nm": [17.2, 30.7], "20 nm": [15.1, 23.9]}}, "by_top_face_in_PBEsol_uohm_cm": {"(0001), with the current along [11-20]": {"film": {"5 nm": 27.6, "10 nm": 22.7, "20 nm": 20.1}, "line": {"5 nm": 38.3, "10 nm": 28.1, "20 nm": 22.9}}, "(0001), with the current at right angles to [11-20]": {"film": {"5 nm": 27.6, "10 nm": 22.7, "20 nm": 20.1}, "line": {"5 nm": 44.2, "10 nm": 30.6, "20 nm": 23.8}}, "(10-10), with the current along [0001]": {"film": {"5 nm": 17.3, "10 nm": 15.1, "20 nm": 14.0}, "line": {"5 nm": 21.6, "10 nm": 17.2, "20 nm": 15.1}}, "(10-10), with the current at right angles to [0001]": {"film": {"5 nm": 27.5, "10 nm": 23.2, "20 nm": 20.6}, "line": {"5 nm": 38.3, "10 nm": 28.1, "20 nm": 22.9}}, "(11-20), with the current along [0001]": {"film": {"5 nm": 17.5, "10 nm": 15.2, "20 nm": 14.0}, "line": {"5 nm": 21.6, "10 nm": 17.2, "20 nm": 15.1}}, "(11-20), with the current at right angles to [0001]": {"film": {"5 nm": 34.0, "10 nm": 25.8, "20 nm": 21.6}, "line": {"5 nm": 44.2, "10 nm": 30.6, "20 nm": 23.8}}, "(10-11), with the current along [-12-10]": {"film": {"5 nm": 29.3, "10 nm": 23.5, "20 nm": 20.6}, "line": {"5 nm": 38.9, "10 nm": 28.5, "20 nm": 23.1}}, "(10-11), with the current at right angles to [-12-10]": {"film": {"5 nm": 30.8, "10 nm": 23.1, "20 nm": 19.3}, "line": {"5 nm": 41.6, "10 nm": 28.3, "20 nm": 21.8}}}, "no_result": {"r²SCAN": "Its harmonic phonons have imaginary modes, of up to 3.7i meV, beside which the resistivity has no converged value. With any such modes left out, the bulk's mean came to 19.2 µΩ cm at 295 K, which may be far off.", "r²SCAN with spin–orbit coupling": "Its harmonic phonons have imaginary modes, of up to 3.8i meV, beside which the resistivity has no converged value. With any such modes left out, the bulk's mean came to 19.7 µΩ cm at 295 K, which may be far off."}, "mean_resistivity_of_a_10_nm_line": {"range_across_methods_as_percent_of_their_mean": 2.2, "over_copper's_in_the_same_functional": {"PBEsol": 3.41, "RPBE": 3.22}}, "mean_resistivity_of_a_5_nm_line": {"range_across_methods_as_percent_of_their_mean": 1.6, "over_copper's_in_the_same_functional": {"PBEsol": 2.73, "RPBE": 2.58}}, "notes_on_the_results": {"doubts": ["In r²SCAN, PBEsol, RPBE and r²SCAN with spin–orbit coupling the program warned that its phonons hadn't converged with their meshes.", "Its lattice has imaginary harmonic phonons at 295 K in r²SCAN and r²SCAN with spin–orbit coupling, of up to 3.8i meV. Whether the real crystal keeps this structure wasn't calculated."]}, "run_times": ["r²SCAN relaxation of the crystal, with a search for lower electronic states, in the DFT code (3 atoms): 24 s on 32 vCPUs (AMD EPYC).", "PBEsol relaxation of the crystal, with a search for lower electronic states, in the DFT code (3 atoms): 21 s on 32 vCPUs (AMD EPYC).", "RPBE relaxation of the crystal, with a search for lower electronic states, in the DFT code (3 atoms): 39 s on 32 vCPUs (AMD EPYC).", "r²SCAN phonons and phonon-limited resistivity, in the DFT code (3 atoms): 342 s on 32 vCPUs (Intel Xeon).", "PBEsol phonons and phonon-limited resistivity, in the DFT code (3 atoms): 466 s on 32 vCPUs (AMD EPYC 9755).", "RPBE phonons and phonon-limited resistivity, in the DFT code (3 atoms): 220 s on 32 vCPUs (AMD EPYC).", "r²SCAN with spin–orbit coupling phonons and phonon-limited resistivity, in the DFT code (3 atoms): 4,847 s on 32 vCPUs (AMD EPYC)."]}